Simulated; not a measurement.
{"formula": "LaCu2AlS4", "space_group": "I222", "property": "effective masses", "method": {"name": "r²SCAN without spin–orbit coupling or phonons, as the bare bands' conductivity masses, averaged over each edge's carriers at 300 K", "program": "The DFT code and BoltzTraP2 26.3.1"}, "notes": ["A carrier's mass is the harmonic mean over directions.", "The distance to the next band is the least at one k-point, among the states within 0.1 eV of the edge.", "Coordinates of k are in the reciprocal axes of the conventional cell.", "The remaining notes are on the crystal's structure and ground state.", "r²SCAN puts Cu's and Ag's filled d levels too high, so such a compound's gap is typically 0.6 to 1.1 eV too narrow, and can close."], "caution": "Some of these results are doubtful; see the notes after them.", "structure": {"cell": {"a": 6.307, "b": 6.649, "c": 7.507}, "sites": [["La", "2a", 0, 0, 0], ["Cu", "4j", 0, 0.5, 0.1818], ["Al", "2c", 0, 0, 0.5], ["S", "8k", 0.2088, 0.1925, 0.3276]], "relaxed_in": "r²SCAN", "starting_structure": "a calculated one from the Alexandria database"}, "values": {"electron_mass_mₑ": 0.96, "electron_masses_by_direction_mₑ": {"along a": 0.64, "along b": 0.94, "along c": 2.0}, "electron_density_of_states_mass_mₑ": 2.4, "effective_density_of_conduction_states_at_300_K_per_cm3": 9.5e+19, "conduction_bottom_at": "near k = (0.47, 0, 0)", "distance_to_the_next_conduction_band_eV": 0.26, "hole_mass_mₑ": 0.47, "hole_masses_by_direction_mₑ": {"along b": 0.36, "along a": 0.53, "along c": 0.6}, "hole_density_of_states_mass_mₑ": 0.47, "effective_density_of_valence_states_at_300_K_per_cm3": 8e+18, "valence_top_at": "zone-boundary point k = (0, 0, 1)", "distance_to_the_next_valence_band_eV": 1.95}, "ground_state": {"method": "r²SCAN", "program": "dft", "energy_above_hull_meV_per_atom": 78, "magnetic_order": "none"}, "notes_on_the_results": {"notes": ["HSE06 puts the conduction bottom near k = (0, 0.43, 0), so the electrons' masses may differ from these.", "The gap of these bands, 0.63 eV, is well under HSE06's with spin–orbit coupling, 1.24, so their edges may be other states than the real ones, or have other shapes."], "on_the_method": {"known_error": "These bands' gap is far from HSE06's, which our tests don't cover, and a light band's mass can then be off by a factor of two or more."}}, "run_times": {"this_property": ["r²SCAN single point with band energies, 3 runs (8 atoms, 144 k-points): from 8 s (bands at 1 k-point) to 25 s (bands at 64 k-points) on 4 vCPUs (AMD EPYC), summing to 44 s.", "r²SCAN single point with band energies, 4 runs (8 atoms, 144 k-points): from 11 s (bands at 277 k-points) to 14 s (bands at 320 k-points) on 16 vCPUs (AMD EPYC), summing to 49 s.", "BoltzTraP2, band interpolation and Boltzmann transport (8 atoms, 4 bands, 583 irreducible k-points): 25 s on 4 vCPUs (AMD EPYC).", "Together these used 18 vCPU-minutes."]}}